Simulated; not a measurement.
{"series": "Scattering at the faces of NiAl (CsCl type), with one adsorbed C in the cell", "what_changes": "the face", "about": "These values are gathered from the members' own records, and the series may have further members that aren't given here. A pair of members is compared in the methods that have both. The methods disagree on it if two put it in opposite orders, each by more than any stated margin, and it's otherwise too close to tell if one is within that margin. Signs are counted likewise. A percentage is null where the mean size is within the margin. Agreement between methods doesn't show that they're right.", "quantities": [{"quantity": "the defect's cross-section, in Å²", "methods_and_checks": ["Plane-wave PAW DFT in the DFT code gave the probabilities with which the face reflects each Bloch state at the Fermi level of a half-infinite crystal into each other one. Boltzmann's equation then gave what that costs a current along the face, with the crystal's own band velocities and one mean free path for all states. Nothing is fitted. Structures were relaxed in r²SCAN (with rVV10 under a sheet), in cells about 1 nm wide, but for steps and ordered layers. A learned potential first relaxed any defects and roughness, and annealed or melted any cover that was laid at random, which may have ordered. All methods share those structures. Faces and their endings were chosen by their geometry, and not by their energies. drift_lost is 0 for a face that keeps every electron's velocity along it, and 1 for a diffuse one, and it passes 1 where electrons are turned back. One minus it is the specularity that gives a thick film the same resistivity under Fuchs' boundary condition on this crystal's own Fermi surface. That isn't the one that the free-electron formula would fit, nor the share that keeps its wavevector. The added resistivity times the thickness is for one such face on a film that is much thicker than the mean free path, and doesn't depend on that path. Both are means over the current's directions in the face, unless one is named. A point defect's cross-section is the rise in drift_lost over the flat bare face's, times the area for each defect. The atoms are frozen. Left out are roughness on scales beyond the cell, any conduction by surface states or by a covering layer itself, collisions while an electron lingers at the face, and a thin film's own quantised bands. This method missed its lab check. The main method differed from 14 measured rises in resistivity of thin single-crystal films, of 6 elemental metals, by a factor of 1.8 on average (all too low), with a guessed roughness or cover and the other face diffuse. In the one magnet it was over fourfold too low. It differed from 12 measured effects of covering or roughening a face by a factor of 2.0 on average, and on differences between one metal's covers did hardly better than predicting none. Nearly all of those measurements are from one laboratory. No compound has a firm check. Earlier calculations of scattering at faces missed too. For adsorbates in eight small cells, a cutoff of 570 eV, a thicker slab and a denser self-consistent mesh each moved drift_lost by at most 1.5%, four times the summed k-points by at most 3% (but one bare face's by 7%), and a deeper and finer relaxation by at most 6%. Cells 1.5 times as wide moved it by at most 3% for four rough faces and by +13% for an oxidised one, and raised four lone adsorbates' cross-sections by 0 to 23%. A smearing of 0.2 eV can itself change a face's reflections. Quantum wave packets, in tight-binding models fitted to DFT, were run on wide unrelaxed films 4 to 10 nm thick, with a lifetime of 15 fs. Their rise over the bulk's resistivity was the following multiple of this model's for the same finite film: 1.07 to 1.4 for rough Cu(111) and Cu(100), 1.4 to 1.6 for rough Rh(111), 1.6 to 2.4 for rough Mo(100), 0.8 to 0.9 for flat Cu(111), 1.2 to 1.3 for flat Rh(111), and 1.6 to 1.9 for flat Mo(100). On flat Cu(100) they gave a rise of 2 to 4%, where this model gives under 0.5%."], "members": [{"member": "NiAl(100), ending in Al", "note": "It has one in each 131 Å².", "r²SCAN": 54.0, "PBEsol": 52.1, "LAK": 54.9}, {"member": "NiAl(110)", "note": "It has one in each 93 Å².", "r²SCAN": 38.6, "PBEsol": 39.0, "LAK": 36.9}, {"member": "NiAl(111), ending in Al", "note": "It has one in each 128 Å².", "r²SCAN": 8.3, "PBEsol": 7.9, "LAK": 8.4}], "agreement": {"margin": 1.5, "all methods": {"on_each_member's_sign": {"agree": 3, "disagree": 0}, "on_each_pair's_order": {"agree": 3, "disagree": 0}}, "PBEsol against r²SCAN": {"on_each_member's_sign": {"agree": 3, "disagree": 0}, "on_each_pair's_order": {"agree": 3, "disagree": 0}, "mean_difference": -0.633, "mean_absolute_difference_as_percent_of_the_mean_size": 2.7, "mean_absolute_difference_in_changes_between_members_as_percent_of_their_mean_size": 5.0}, "LAK against r²SCAN": {"on_each_member's_sign": {"agree": 3, "disagree": 0}, "on_each_pair's_order": {"agree": 3, "disagree": 0}, "mean_difference": -0.233, "mean_absolute_difference_as_percent_of_the_mean_size": 2.7, "mean_absolute_difference_in_changes_between_members_as_percent_of_their_mean_size": 5.7}}}, {"quantity": "the rise in resistivity times thickness for one defect on each nm², in µΩ cm nm", "methods_and_checks": ["Plane-wave PAW DFT in the DFT code gave the probabilities with which the face reflects each Bloch state at the Fermi level of a half-infinite crystal into each other one. Boltzmann's equation then gave what that costs a current along the face, with the crystal's own band velocities and one mean free path for all states. Nothing is fitted. Structures were relaxed in r²SCAN (with rVV10 under a sheet), in cells about 1 nm wide, but for steps and ordered layers. A learned potential first relaxed any defects and roughness, and annealed or melted any cover that was laid at random, which may have ordered. All methods share those structures. Faces and their endings were chosen by their geometry, and not by their energies. drift_lost is 0 for a face that keeps every electron's velocity along it, and 1 for a diffuse one, and it passes 1 where electrons are turned back. One minus it is the specularity that gives a thick film the same resistivity under Fuchs' boundary condition on this crystal's own Fermi surface. That isn't the one that the free-electron formula would fit, nor the share that keeps its wavevector. The added resistivity times the thickness is for one such face on a film that is much thicker than the mean free path, and doesn't depend on that path. Both are means over the current's directions in the face, unless one is named. A point defect's cross-section is the rise in drift_lost over the flat bare face's, times the area for each defect. The atoms are frozen. Left out are roughness on scales beyond the cell, any conduction by surface states or by a covering layer itself, collisions while an electron lingers at the face, and a thin film's own quantised bands. This method missed its lab check. The main method differed from 14 measured rises in resistivity of thin single-crystal films, of 6 elemental metals, by a factor of 1.8 on average (all too low), with a guessed roughness or cover and the other face diffuse. In the one magnet it was over fourfold too low. It differed from 12 measured effects of covering or roughening a face by a factor of 2.0 on average, and on differences between one metal's covers did hardly better than predicting none. Nearly all of those measurements are from one laboratory. No compound has a firm check. Earlier calculations of scattering at faces missed too. For adsorbates in eight small cells, a cutoff of 570 eV, a thicker slab and a denser self-consistent mesh each moved drift_lost by at most 1.5%, four times the summed k-points by at most 3% (but one bare face's by 7%), and a deeper and finer relaxation by at most 6%. Cells 1.5 times as wide moved it by at most 3% for four rough faces and by +13% for an oxidised one, and raised four lone adsorbates' cross-sections by 0 to 23%. A smearing of 0.2 eV can itself change a face's reflections. Quantum wave packets, in tight-binding models fitted to DFT, were run on wide unrelaxed films 4 to 10 nm thick, with a lifetime of 15 fs. Their rise over the bulk's resistivity was the following multiple of this model's for the same finite film: 1.07 to 1.4 for rough Cu(111) and Cu(100), 1.4 to 1.6 for rough Rh(111), 1.6 to 2.4 for rough Mo(100), 0.8 to 0.9 for flat Cu(111), 1.2 to 1.3 for flat Rh(111), and 1.6 to 1.9 for flat Mo(100). On flat Cu(100) they gave a rise of 2 to 4%, where this model gives under 0.5%."], "members": [{"member": "NiAl(100), ending in Al", "note": "It has one in each 131 Å².", "r²SCAN": 6.14, "PBEsol": 5.98, "LAK": 6.2}, {"member": "NiAl(110)", "note": "It has one in each 93 Å².", "r²SCAN": 5.35, "PBEsol": 5.37, "LAK": 5.14}, {"member": "NiAl(111), ending in Al", "note": "It has one in each 128 Å².", "r²SCAN": 1.3, "PBEsol": 1.24, "LAK": 1.33}], "agreement": {"margin": 0.2, "all methods": {"on_each_member's_sign": {"agree": 3, "disagree": 0}, "on_each_pair's_order": {"agree": 3, "disagree": 0}}, "PBEsol against r²SCAN": {"on_each_member's_sign": {"agree": 3, "disagree": 0}, "on_each_pair's_order": {"agree": 3, "disagree": 0}, "mean_difference": -0.0667, "mean_absolute_difference_as_percent_of_the_mean_size": 1.9, "mean_absolute_difference_in_changes_between_members_as_percent_of_their_mean_size": 3.7}, "LAK against r²SCAN": {"on_each_member's_sign": {"agree": 3, "disagree": 0}, "on_each_pair's_order": {"agree": 3, "disagree": 0}, "mean_difference": -0.04, "mean_absolute_difference_as_percent_of_the_mean_size": 2.3, "mean_absolute_difference_in_changes_between_members_as_percent_of_their_mean_size": 5.6}}}]}